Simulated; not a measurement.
{"material": "amorphous Ag₂₀Te₅₆Se₂₄", "family": "selector and phase-change alloys", "design": {"base": "Te", "second": "Se", "second_percent": 24, "third": "Ag", "third_percent": 20, "fourth": null, "fourth_percent": 0}, "nominal_atomic_percent": {"Ag": 20.0, "Se": 24.0, "Te": 56.0}, "method": "The learned potential PET-MAD-S 1.6 cooled 6 melts of about 100 atoms (starting temperature 800 to 900 K) at 6.2 to 7 K/ps, under 1 GPa and with its pressure corrected to DFT's, to 45% of their starting temperature, and then to 300 K in a few ps. r²SCAN+rVV10 then relaxed each glass's atoms and volume at 0 K. The melts were cooled under a load, which was chosen to bring six trial glasses near their measured densities. So fast a quench leaves more disorder than a real glass has, and the composition may really crystallise or unmix. VASP then calculated the cells in r²SCAN+rVV10 at one k-point, without spin. A cell counts as relaxed if no force is over 0.15 eV/Å. A learned potential proposes how the ions follow a strain or a field, and directions in which it slides are pinned. That can leave one cell's modulus a fifth too high. The moduli are Voigt's averages, an upper bound. Neighbours are counted within 0.4 Å of the sum of their covalent radii but not across four-membered rings, and their means are over the atoms. The mean bond length averages each kind of bond's median. The formation energy is from the elements' crystals and molecules, whose runs had their own cutoff and k-meshes, with no correction. The electrons' responses are plain r²SCAN's. The spectrum is of independent electrons on a finer mesh, with the empty bands raised by HSE06's shift. Tauc's line is fitted where α is 100,000 to 400,000 per cm. The index is at 1550 nm, from that spectrum alone. The index leaves out the defects' absorption, below the Tauc gap or under 0.25 eV in r²SCAN. A nearly gapless cell's index can be a fifth from the others'.", "check_against_measurements": {"summary": "Against measurements on chalcogenide films and glasses, this method's mean error, and its root-mean-square error in a change, were: density 3% low and 4% (32 cases, and 1 with no value); Young's modulus 14% low and 20% (32 cases); index 7% high and 11% (18 cases); dielectric constant κ 4% high and 24% (8 cases, and 2 with no value); Tauc gap 22% low and 29% (27 cases). Over amorphous materials of all sorts, they were 1% high and 2% for 50 bond lengths, and 1% high and 13% for 53 coordination numbers. Between like materials the Tauc gap did no better than predicting no change. There were too few cases to judge dielectric constant κ. No formation energy or thermal conductivity was compared.", "properties": {"density": {"bar": "met", "least_change_taken_as_resolved": "10%"}, "Young's modulus": {"bar": "missed, with an error in a change of 20%, against a bar of 13% and 44% for predicting no change", "least_change_taken_as_resolved": "22%"}, "refractive index": {"bar": "missed, with an error in a change of 11%, against a bar of 3.5% and 22% for predicting no change", "least_change_taken_as_resolved": "13%"}, "mean bond length": {"bar": "missed, with an error in a change of 2.7% among films, against a bar of 2% and 22% for predicting no change", "least_change_taken_as_resolved": "4%"}, "mean coordination number": {"bar": "missed, with an error in a change of 13% (15% among films), against a bar of 10% and 69% for predicting no change", "least_change_taken_as_resolved": "17%"}}, "failed": {"Tauc gap, between like materials": "an error in a change of 29%, against a bar of 9% and 24% for predicting no change"}}, "density_g_per_cm3": {"mean": 6.304, "standard_error": 0.02, "cells": 6}, "youngs_modulus_gpa": {"mean": 26.311, "standard_error": 1.281, "cells": 5}, "refractive_index": {"mean": 5.08, "standard_error": 0.088, "cells": 4}, "mean_coordination": {"mean": 3.39, "standard_error": 0.029, "cells": 6}, "mean_bond_length_angstrom": {"mean": 2.797, "standard_error": 0.007, "cells": 6}, "formation_energy_ev_per_atom": {"mean": 0.055, "standard_error": 0.003, "cells": 6}, "reuss_lower_bound_on_youngs_modulus_gpa": 24.411, "neighbours": {"Ag": {"Ag": {"number": 0.65, "median_distance_angstrom": 2.982}, "Se": {"number": 1.183, "median_distance_angstrom": 2.697}, "Te": {"number": 3.067, "median_distance_angstrom": 2.852}}, "Se": {"Ag": {"number": 0.986, "median_distance_angstrom": 2.697}, "Se": {"number": 0.306, "median_distance_angstrom": 2.358}, "Te": {"number": 1.333, "median_distance_angstrom": 2.621}}, "Te": {"Ag": {"number": 1.095, "median_distance_angstrom": 2.852}, "Se": {"number": 0.571, "median_distance_angstrom": 2.621}, "Te": {"number": 1.512, "median_distance_angstrom": 2.916}}}, "notes_on_the_results": {"remarks": ["Cell 1 gave no response to a field. Its gap in r²SCAN is under 0.25 eV, which is too narrow for a finite field.", "Cell 2 gave no response to a field. Its gap in r²SCAN is under 0.25 eV, which is too narrow for a finite field.", "Cell 3 gave no response to a field. Its gap in r²SCAN is under 0.25 eV, which is too narrow for a finite field.", "Cell 4 gave no response to a field. Its gap in r²SCAN is under 0.25 eV, which is too narrow for a finite field.", "Cell 4 gave no elastic constants. The learned potential, which proposes the ions' moves, kept sliding into other minima.", "HSE06's highest filled and lowest empty levels at Γ, which may be a defect's, lie 0.28, 0.23, 0.21, 0.18 eV apart in the cells. It puts the six levels on each side of the gap 0.20 eV further apart, on average, than r²SCAN does.", "No Tauc gap is given, since the fitted line ends below the cells' lowest transitions.", "The cells' own indices are 4.896, 5.120, 5.061, 5.287, and those cells' mean density is 6.326 g/cm³.", "These cells' mean spectrum absorbs at the index's wavelength (α is about 100,000 cm⁻¹), so that figure is the real part."]}, "run_times": ["melt and quench on the learned potential PET-MAD-S 1.6 (with VASP's single points, to correct its pressure), 6 runs (100 atoms): 4,748 to 7,315 s each on 4 vCPUs (AMD EPYC, Intel Xeon).", "r²SCAN+rVV10 relaxation in VASP, 6 runs (100 atoms): 858 to 6,053 s each on 16 vCPUs (AMD EPYC).", "a step, with no result, 4 runs: 69 to 160 s each on 16 vCPUs (AMD EPYC, Intel Xeon).", "r²SCAN+rVV10 elastic constants in VASP, 5 runs (100 atoms): 1,013 to 1,790 s each on 16 vCPUs (AMD EPYC, Intel Xeon).", "HSE06 levels in VASP, 4 runs (100 atoms): 246 to 491 s each on 16 vCPUs (AMD EPYC, Intel Xeon).", "r²SCAN optical spectrum in VASP, 4 runs (100 atoms): 452 to 1,497 s each on 16 vCPUs (AMD EPYC, Intel Xeon).", "r²SCAN+rVV10 elastic constants in VASP, with no result: 435 s on 16 vCPUs (AMD EPYC)."]}